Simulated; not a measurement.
{"formula": "LuRh2", "space_group": "Fd-3m", "property": "relaxed structure and ground state", "method": {"name": "HSEsol", "program": "dft", "in_general": "The crystal is relaxed with density functional theory in a plane-wave PAW code, using HSEsol, a hybrid of PBEsol with a quarter of exact exchange at short range, with spin. DFT starts from a learned potential's guess (PET-MAD or PET-OMat) where that lies near the starting structure, and from the starting structure too where the guess goes far. A few collinear magnetic orders are tried wherever a moment survives, and the relaxation keeps the starting symmetry unless such an order lowers it. All this is at 0 K, for perfectly ordered crystals, without zero-point energy, spin–orbit coupling, a Hubbard U or long-range dispersion forces. Here r²SCAN relaxes each crystal first and searches its magnetic orders. HSEsol then relaxes it again on a coarser k-mesh, and its energy is corrected to the usual mesh by the change that r²SCAN shows between the two. In HSE06, where we tested it, that leaves an error of about 2 meV per atom in an insulator, and up to 20 in a metal. Where both functionals give a crystal no moments and a gap of over 0.15 eV, and r²SCAN shows that the coarser mesh displaces its structure, that is corrected in the same way.", "caveats": ["HSEsol keeps HSE06's screening length, which HSE06's authors chose partly by its agreement with 13 solids' measured band gaps."]}, "notes": ["HSEsol began from r²SCAN's result, and ran on a coarser k-mesh. Its energy is corrected to the usual mesh by the change that r²SCAN shows between the two, which in a metal leaves it uncertain by 5 to 20 meV per atom."], "values": {"volume_Å3_per_atom": 16.49, "density_g_per_cm3": 12.78, "formation_energy_eV_per_atom": -0.858, "band_gap_eV": 0.0, "magnetic_order": "none"}, "structure": {"origin_choice": 2, "cell": {"a": 7.342}, "sites": [["Lu", "8a", 0.125, 0.125, 0.125], ["Rh", "16d", 0.5, 0.5, 0.5]], "relaxed_in": "HSEsol", "starting_structure": "a measured one from the Crystallography Open Database", "before_relaxation": {"space_group": "Fd-3m", "origin_choice": 2, "cell": {"a": 7.416}, "sites": [["Lu", "8a", 0.125, 0.125, 0.125], ["Rh", "16d", 0.5, 0.5, 0.5]]}}, "measured": ["Measured at an unlisted temperature: a = 7.416 Å (Transactions of the Metallurgical Society of AIME 236, 1509, 1966; COD 1537888). The relaxed volume is 3.0% smaller."], "notes_on_the_results": {"notes": ["Relaxed LuRh₂: space group Fd-3m, 6 atoms in the primitive cell, 16.49 Å³ per atom, 12.78 g/cm³", "Neighbours: Lu has 12 Rh at 3.04 Å and 4 Lu at 3.18 Å. Rh has 6 Rh at 2.60 Å and 6 Lu at 3.04 Å [icosahedron].", "Formation energy: −0.858 eV per atom, from hcp Lu (space group P6_3/mmc, ferromagnetic in the lowest state that our search found in HSEsol, unlike the real metal) and fcc Rh (space group Fm-3m).", "Magnetism: no moments. No lower state with moments came from a search in r²SCAN, or from a start with high spins in HSEsol.", "r²SCAN had relaxed the crystal to 16.99 Å³ per atom.", "Band gap (HSEsol): none, so it is a metal."]}, "run_times": {"this_calculation": ["r²SCAN single point, 7 runs (6 atoms): from 3 s (7×7×7 k-mesh, light settings) to 12 s (1,024 k-points) on 4 vCPUs, summing to 48 s.", "r²SCAN relaxation (6 atoms, 7×7×7 k-mesh, 4 steps): 4 s on 4 vCPUs (AMD EPYC).", "HSEsol single point, 3 runs (6 atoms, 5×5×5 k-mesh): from 30 s to 53 s (spin-polarised) on 16 vCPUs, summing to 1.9 min.", "HSEsol relaxation (6 atoms, 5×5×5 k-mesh, 5 steps): 99 s on 16 vCPUs (AMD EPYC).", "Together these used 60 vCPU-minutes."]}}